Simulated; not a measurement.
{"formula": "Hf3GeO8", "space_group": "P-43m", "property": "a calculation that gave no result", "of": {"calculation": "a search for hops in a learned potential", "settings": {"ion": "Hf", "by": "interstitial"}}, "method": {"name": "a search for hops in a learned potential, for the crystal as relaxed in r²SCAN", "program": "UPET 0.3.1, and the DFT code"}, "notes": ["The remaining notes are on the crystal's structure and ground state.", "The gap in r²SCAN is typically 20 to 30% too narrow, by our tests."], "structure": {"cell": {"a": 5.036}, "sites": [["Hf", "3c", 0, 0.5, 0.5], ["Ge", "1a", 0, 0, 0], ["O", "4e", 0.2043, 0.2043, 0.2043], ["O", "4e", 0.6997, 0.6997, 0.6997]], "relaxed_in": "r²SCAN", "starting_structure": "a calculated one from the Alexandria database"}, "ground_state": {"method": "r²SCAN", "program": "dft", "energy_above_hull_meV_per_atom": 13, "magnetic_order": "none"}, "notes_on_the_results": {"notes": ["No barrier is given for interstitial Hf, since the search in the learned potential failed to reach the saddle of a hop that may decide the barrier, and a second search, in PET-OMat, gave no sound path either. So DFT had no sound path to calculate. The search ran in the learned potential PET-MAD, in a supercell of 48 atoms that repeats every 8.7 Å, with the crystal's lattice held. The interstitial and its saddles were then relaxed again in a cell of 192 atoms (14.2 Å), whose energies are given. The potential has no notion of charge. The interstitial is at (0.00, 0.00, 0.50), with 8 O at 2.21 to 2.30 Å and 2 Ge at 2.73 Å. Energies are counted from the interstitial's lowest form. The lowest hop is one in which 2 atoms move together, by 2.52 and 2.52 Å, with its saddle at 3.33 eV. Of 6 candidate hops, 1 was followed to a saddle. As the potential relaxes them, without DFT, the hops that it followed to a saddle cross the crystal in the bc plane at 3.33 eV, which is at best an upper limit. That figure doesn't count as a value. Halfway along, and roughly relaxed by the potential in the smaller cell, one hop whose saddle wasn't reached lies at 0.47 eV. The search broke down there, so that is no result. Its band had its highest image at 47.40 eV when given up, which is no result either. The search was then repeated with PET-OMat as the potential. As the potential relaxes them, without DFT, the hops that it followed to a saddle cross the crystal in the bc plane at 3.40 eV, which is at best an upper limit. That figure doesn't count as a value. Halfway along, and roughly relaxed by the potential in the smaller cell, one hop whose saddle wasn't reached lies at −0.14 eV (under the lowest form that was found). The search broke down there, so that is no result. Its band had its highest image at 45.51 eV when given up, which is no result either. Every barrier, place, length and energy here, but the perfect crystal's, comes from structures that the learned potential relaxed and DFT didn't. Fixed settings of the search for hops, unless a run says otherwise: BFGS relaxes the defect's forms to 0.015 eV/Å or for 150 steps, whichever comes first. Each hop is first relaxed halfway along, in up to 5 of the roomiest ways past the atoms in between. Only hops that may bear on a barrier, and a few more, get a band, by one of those ways. Another way gets one only if its middle lies below that band's top, so a lower way can be missed. A band starts with 5 to 9 images between its ends, and has springs of 1 eV/Å² and the improved tangent. FIRE moves it to 0.3 eV/Å or for 25 steps, and then, with its top image climbing and looser limits for the others, to 0.04 eV/Å or for 80 steps. A band that passes a resting place is split there. A top image that hasn't settled is then moved on its own, by BFGS. A hop is given up if its ends relax to other places, if over 0.12 eV/Å is left on its top image, or if an atom jumps over 2.2 Å between images. In a larger cell BFGS relaxes each form and saddle to 0.01 eV/Å or for 110 steps, with a saddle kept from moving along its band. Any band still running 120 minutes into the search is stopped, and so is any relaxation at 180 minutes. Within one search, any second potential only recalculates the energies, with no atom moved, and its figures aren't given here."]}, "run_times": {"this_calculation": ["The learned potential PET-MAD, relaxations and nudged elastic bands for an interstitial's hops, then single points of the smaller cell in PET-OMat (49 atoms, at least 1 path, minima and saddles relaxed again with 193 atoms): 15 min on 16 vCPUs (AMD EPYC).", "The learned potential PET-OMat, relaxations and nudged elastic bands for an interstitial's hops, then single points of the smaller cell in PET-MAD (49 atoms, at least 2 paths, minima and saddles relaxed again with 193 atoms): 19 min on 16 vCPUs (AMD EPYC).", "Together these used 9.2 vCPU-hours."]}}